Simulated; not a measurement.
{"formula": "K3BeF5", "space_group": "I4/mcm", "property": "spin–orbit splittings at the band edges", "method": {"name": "r²SCAN with spin–orbit coupling", "program": "dft", "known_error": "In our tests on 11 semiconductors with no atom heavier than tellurium, r²SCAN's split-off energies were typically 5% under the measured ones (in Carrier and Wei, arXiv:cond-mat/0403409), while its gaps are usually too narrow, and its spin splittings have had only one test against measurement (Sakano et al., arXiv:1205.3005)."}, "notes": ["The bands, and so the gap, were made self-consistent with spin–orbit coupling, with no atom moved.", "The crystal has an inversion, which with time reversal keeps every level twofold, so no band's spins are split.", "The remaining notes are on the crystal's structure and ground state.", "A measured crystal that otherwise matches it is reported with a distortion to a lower symmetry, which the calculated one lacks.", "The gap of a halide in r²SCAN is typically 25 to 35% too narrow, by our tests."], "values": {"r²SCAN_gap_without_the_coupling_eV": 7.34, "r²SCAN_gap_with_the_coupling_eV": 7.32, "valence_top_at": "Γ", "conduction_bottom_at": "Γ", "valence_spin_splitting_meV": 0, "valence_spin_splitting_coefficient_α_eV_Å": 0, "conduction_spin_splitting_meV": 0, "conduction_spin_splitting_coefficient_α_eV_Å": 0}, "structure": {"cell": {"a": 7.08, "c": 10.74}, "sites": [["K", "4a", 0, 0, 0.25], ["K", "8h", 0.1783, 0.6783, 0], ["Be", "4b", 0, 0.5, 0.25], ["F", "4c", 0, 0, 0], ["F", "16l", 0.1249, 0.6249, 0.3355]], "relaxed_in": "r²SCAN", "starting_structure": "a measured one from the Crystallography Open Database"}, "ground_state": {"method": "r²SCAN", "program": "dft", "energy_above_hull_meV_per_atom": 0, "magnetic_order": "none"}, "notes_on_the_results": {"notes": ["Without the coupling, the valence edge at Γ has three levels within 40 meV. With it, the second pair of levels there lies 21 meV lower than the first, and the third 72 meV lower. The closest fit to one threefold level has a split-off energy of 49 meV. That doesn't count as a value, since unrelated levels can fit so small an energy by chance.", "Without the coupling, the conduction edge isn't a threefold level that lies clear of the other bands, so it gets no split-off energy.", "The remaining notes are on the crystal's structure and ground state.", "The crystal's relaxation began in space group P4/ncc with 36 atoms in the primitive cell, and ended within 0.03 Å of the higher symmetry of space group I4/mcm."]}, "run_times": {"this_property": ["r²SCAN+SOC single point with band energies (18 atoms, 75 k-points, with a search for the band edges over many further k-points): 24 s on 16 vCPUs (AMD EPYC)."]}}